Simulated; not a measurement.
{"formula": "CaScAsO", "space_group": "Pmma", "property": "relaxed structure and formation energy", "method": {"name": "r²SCAN", "program": "dft", "known_error": "On compounds other than oxides and halides in our tests, it missed measured formation enthalpies by 0.06 eV per atom and volumes by 1.6% on average. Its competing phases and elements may have used any of our builds. Put on one zero, their energies agreed within 0.13 meV per atom in nine of ten, but about one magnetic run in fifty ended in another state."}, "notes": ["A learned potential took the relaxation's first steps, and DFT finished it. No distortion of lower symmetry was looked for, except any that an order of spins or orbitals brings, so the crystal may be unstable against one.", "The hull is built from a list of measured and predicted phases of these elements, in the same method. Most of those were relaxed by a learned potential and then loosely by DFT, which in a few left the potential's cell as it was.", "In our tests the cohesive energies of 22 transition metals missed by 0.4 eV per atom on average, and a compound carries its elements' errors in proportion.", "Our list of phases has no other structure of this formula, so none was compared."], "caution": "Some of these results are doubtful; see the notes after them.", "structure": {"cell": {"a": 6.12, "b": 4.042, "c": 6.67}, "sites": [["Ca", "2e", 0.25, 0, 0.346], ["Sc", "2b", 0, 0.5, 0], ["As", "2e", 0.25, 0, 0.7945], ["O", "2f", 0.25, 0.5, 0.2037]], "relaxed_in": "r²SCAN", "before_relaxation": {"source": "a calculated one from the Open Quantum Materials Database", "space_group": "Pmma", "cell": {"a": 6.131, "b": 4.013, "c": 6.705}, "sites": [["Ca", "2e", 0.25, 0, 0.3483], ["Sc", "2b", 0, 0.5, 0], ["As", "2e", 0.25, 0, 0.793], ["O", "2f", 0.25, 0.5, 0.2047]]}}, "values": {"formation_energy_eV_per_atom": -2.383, "energy_above_hull_meV_per_atom": 75, "cohesive_energy_eV_per_atom": 5.34, "band_gap_eV": 0.1, "gap_is_direct": false, "least_direct_gap_eV": 0.23, "density_g_per_cm3": 3.54, "volume_Å3_per_atom": 20.63, "magnetic_order": "none", "dimensions_of_bonding": 3, "is_polar": false, "nearest_neighbours_Å": {"Sc–O": 2.05, "Ca–O": 2.23, "Sc–As": 2.88}, "neighbours": {"Ca": "2 O at 2.23 Å (130° apart) and 3 As (1 at 2.99 and 2 at 3.20 Å) [distorted CaO₂As₃ square pyramid; 1 more As at 3.68 Å]", "Sc": "2 O at 2.05 Å (180° apart), 4 As at 2.88 Å and 2 Sc at 3.06 Å [ScO₂As₄ octahedron, angles 85 to 95°]", "As": "4 Sc at 2.88 Å and 3 Ca (1 at 2.99 and 2 at 3.20 Å)", "O": "2 Sc at 2.05 Å and 2 Ca at 2.23 Å"}, "shortest_distances_of_other_pairs_Å": {"Ca–Sc": 3.43, "Ca–Ca": 3.69}, "lowest_mixture_of_other_formulas": [{"formula": "Ca4As2O", "space_group": "I4/mmm", "share_of_atoms": 0.438, "formation_energy_eV_per_atom": -1.953, "structure_is_from": "the Materials Project"}, {"formula": "Sc2O3", "space_group": "Ia-3", "share_of_atoms": 0.312, "formation_energy_eV_per_atom": -3.857, "structure_is_from": "the Materials Project"}, {"formula": "ScAs", "space_group": "Fm-3m", "share_of_atoms": 0.25, "formation_energy_eV_per_atom": -1.593, "structure_is_from": "the Materials Project"}], "energy_above_that_mixture_meV_per_atom": 75}, "notes_on_the_results": {"notes": ["With a gap as narrow as this crystal's, r²SCAN can put the wrong valley lowest, as it does in Ge.", "In a separate calculation of its elastic constants at 0 K, a strain lowered the structure's energy, so it came out mechanically unstable. These values are for it undistorted.", "Through its 3 As and 2 O, Ca shares edges with 2 Ca and 4 Sc, and corners with 4 Ca (Ca–O/As–Ca 130 to 146°) and 8 Sc. Through its 4 As and 2 O, Sc shares faces with 2 Sc, edges with 4 Ca and 2 Sc, and corners with 8 Ca and 4 Sc (Sc–As–Sc 123°).", "The formation energy is relative to fcc Ca, hcp Sc (ferromagnetic in r²SCAN, unlike the real metal; the moments lower that metal by about 40 meV per Sc atom), black As (not its usual form) and O₂ molecules.", "No moments survive from a start with parallel spins.", "The band gap is indirect, from the zone-boundary point k = (0, 0, 0.5) to Γ. The least direct gap lies at Γ. Here k is in the reciprocal axes of the conventional cell.", "In r²SCAN, a gap as narrow as this crystal's is often half the real one, or less."]}, "run_times": {"relaxation_and_ground_state": ["The learned potential PET-MAD, first guess at the structure, which DFT may not use (8 atoms): 12 s on 4 vCPUs (Intel Xeon).", "r²SCAN single point, 5 runs (8 atoms): from 7 s (54 k-points, spin-polarised) to 17 s (540 k-points) on 4 vCPUs (AMD EPYC), summing to 56 s.", "r²SCAN relaxation (8 atoms, 120 k-points, 6 steps): 14 s on 4 vCPUs (AMD EPYC).", "r²SCAN single point with band energies (8 atoms, 144 k-points, bands at 162 k-points): 7 s on 16 vCPUs (AMD EPYC).", "r²SCAN single point with band energies (8 atoms, 144 k-points, bands at 16 k-points): 12 s on 4 vCPUs (AMD EPYC).", "Together these used 8.1 vCPU-minutes."]}}